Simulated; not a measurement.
{"formula": "Sn2Se3S", "space_group": "P-1", "property": "large polarons", "method": {"name": "r²SCAN+rVV10, by Fröhlich's model and Feynman's solution of it, from the band masses, the Born charges and the vibrations at Γ, with the response to a field in r²SCAN", "program": "dft", "known_error": "In our tests on six simple semiconductors and halides, the electrons' coupling lay within 20% of the value that follows from measurements in five (listed by Devreese, arXiv:cond-mat/0004497) and was half of it in CuCl (whose measured phonon we took from memory), and holes, edges of d or f bands and compounds of Pb, Bi or Po weren't tested."}, "notes": ["Spin–orbit coupling is left out. Where an edge is made of the levels of Sn or Se, other than s levels, it can change that carrier's mass severalfold, and the other values change with the mass.", "Masses are in electron masses, at the polar phonons' energy from each band edge, and α is the Fröhlich coupling. The model leaves out short-range forces, which can trap a carrier whatever its α.", "Here k is in the reciprocal vectors of the cell that is given."], "caution": "Some of these results are doubtful; see the notes after them.", "values": {"electron_frohlich_coupling": null, "electron_polaron_binding_meV": null, "electron_polaron_mass_m_e": null, "hole_frohlich_coupling": null, "hole_polaron_binding_meV": null, "hole_polaron_mass_m_e": null, "mean_longitudinal_polar_phonon_meV": 28}, "structure": {"cell": {"a": 6.661, "b": 7.566, "c": 7.566, "alpha": 60.01, "beta": 73.25, "gamma": 89.72}, "sites": [["Sn", "2i", 0.0006, 0.0001, 0.2527], ["Sn", "2i", 0.001, 0.502, 0.7486], ["Se", "2i", 0.251, 0.8739, 0.9988], ["Se", "2i", 0.2525, 0.3744, 0.4983], ["Se", "2i", 0.2526, 0.3753, 0.9988], ["S", "2i", 0.2273, 0.8705, 0.5073]], "relaxed_in": "r²SCAN+rVV10", "starting_structure": "a calculated one from the Open Quantum Materials Database"}, "ground_state": {"method": "r²SCAN+rVV10", "program": "dft", "energy_above_hull_meV_per_atom": 10, "magnetic_order": "none"}, "notes_on_the_results": {"notes": ["ε∞ is 7.73 and ε₀ is 14.5, and 1/ε∞ − 1/ε₀, as a mean over directions, is 0.0556. The longitudinal polar modes that screen most lie between 22 and 33 meV.", "Electrons, at the zone-boundary point k = (0.5, 0, 0): the conductivity mass is 0.34, and α uses ⟨√m⟩² = 0.36, over 2 bands. Summed over the polar modes, α is 0.74, and with a mean phonon of 28 meV the length √(ħ/2mω) is 19.5 Å. The polaron is bound by 20.6 meV, and its mass is 0.40. None of these numbers for the electrons counts as a value, since in r²SCAN+rVV10 another valley at Γ, or a flat stretch of the band, lies within 0.05 eV of their edge, and the model leaves that out.", "Holes, at a point near k = (0.13, −0.29, 0.38): the conductivity mass is 1.1, and α uses ⟨√m⟩² = 1.3. Summed over the polar modes, α is 1.45, and with a mean phonon of 28 meV the length √(ħ/2mω) is 10.1 Å. The polaron is bound by 41.2 meV, and its mass is 1.6. With the band's anisotropy, the coupling is taken to add to the polaron's mass as α = 1.70 would in a round band. By direction and band, the masses run from about 0.56 to 2.8 or more, so one mass stands for them only roughly. None of these numbers for the holes counts as a value, since in r²SCAN+rVV10 another valley at a point near k = (0.47, −0.34, 0), or a flat stretch of the band, lies within 0.05 eV of their edge, and the model leaves that out.", "With so narrow a calculated gap, ε∞ and a light band's mass can be far off, and the polarons' values with them.", "The remaining notes are on the crystal's structure and ground state.", "At its size, the gap in r²SCAN+rVV10 is typically 20 to 40% too narrow, by our tests, and can be under half the real one."]}, "run_times": {"this_property": ["r²SCAN+rVV10 finite-difference Γ-point phonons with their ground state (12 atoms, 64 k-points): 6.5 min on 16 vCPUs (Intel Xeon).", "r²SCAN DFPT permittivity and Born charges with their ground state (12 atoms, 64 k-points, 216-point k-mesh for the density and further k-points of its own for the field's response): 4.1 min on 16 vCPUs (Intel Xeon).", "r²SCAN+rVV10 single point with band energies, 9 runs (12 atoms, 64 k-points): from 4 s (bands at 7 k-points) to 24 s (bands at 189 k-points) on 16 vCPUs, summing to 1.9 min.", "Together these used 3.3 vCPU-hours."]}}